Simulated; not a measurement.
{"formula": "Cu2MnSiSe4", "space_group": "I-42m", "property": "relaxed structure and formation energy", "method": {"name": "r²SCAN", "program": "dft", "known_error": "On compounds other than oxides and halides in our tests, it missed measured formation enthalpies by 0.06 eV per atom and volumes by 1.6% on average. Its competing phases and elements may have used any of our builds. Put on one zero, their energies agreed within 0.13 meV per atom in nine of ten, but about one magnetic run in fifty ended in another state."}, "notes": ["A learned potential took the relaxation's first steps, and DFT finished it. No distortion of lower symmetry was looked for, except any that an order of spins or orbitals brings, so the crystal may be unstable against one.", "The hull is built from a list of measured and predicted phases of these elements, in the same method. Most of those were relaxed by a learned potential and then loosely by DFT, which in a few left the potential's cell as it was.", "In our tests the cohesive energies of 22 transition metals missed by 0.4 eV per atom on average, and a compound carries its elements' errors in proportion.", "Its gap is called direct or indirect in the zone of the magnetic cell, which is twice as large as the crystal's primitive cell and folds its bands.", "r²SCAN can choose the wrong magnetic order, or give one to a crystal that really has none."], "caution": "Some of these results are doubtful; see the notes after them.", "structure": {"cell": {"a": 5.64, "c": 10.888}, "sites": [["Cu", "4d", 0, 0.5, 0.25], ["Mn", "2a", 0, 0, 0], ["Si", "2b", 0, 0, 0.5], ["Se", "8i", 0.231, 0.231, 0.373]], "relaxed_in": "r²SCAN", "before_relaxation": {"source": "a calculated one from the Alexandria database", "space_group": "I-42m", "cell": {"a": 5.671, "c": 11.002}, "sites": [["Cu", "4d", 0, 0.5, 0.25], ["Mn", "2a", 0, 0, 0], ["Si", "2b", 0, 0, 0.5], ["Se", "8i", 0.2332, 0.2332, 0.3736]]}}, "values": {"formation_energy_eV_per_atom": -0.513, "energy_above_hull_meV_per_atom": 2, "cohesive_energy_eV_per_atom": 3.74, "band_gap_eV": 1.16, "gap_is_direct": true, "least_direct_gap_eV": 1.16, "density_g_per_cm3": 5.04, "volume_Å3_per_atom": 21.65, "magnetic_order": "antiferromagnetic", "kind_of_order_is_decided_in_this_method": true, "net_moment_μB_per_formula_unit": 0.0, "dimensions_of_bonding": 3, "is_polar": false, "nearest_neighbours_Å": {"Si–Se": 2.3, "Cu–Se": 2.41, "Mn–Se": 2.55}, "neighbours": {"Cu": "4 Se at 2.41 Å [CuSe₄ tetrahedron]", "Mn": "4 Se at 2.55 Å [MnSe₄ tetrahedron, angles 107 to 114°]", "Si": "4 Se at 2.30 Å [SiSe₄ tetrahedron]", "Se": "1 Si at 2.30 Å, 2 Cu at 2.41 Å and 1 Mn at 2.55 Å"}, "shortest_distances_of_other_pairs_Å": {"Cu–Mn": 3.92, "Cu–Si": 3.92, "Cu–Cu": 3.99, "Mn–Si": 3.99}, "lowest_mixture_of_other_formulas": [{"formula": "Cu3SiSe4", "space_group": "I-42m", "share_of_atoms": 0.571, "formation_energy_eV_per_atom": -0.36, "structure_is_from": "OQMD"}, {"formula": "MnSe", "space_group": "F-43m", "share_of_atoms": 0.25, "formation_energy_eV_per_atom": -0.94, "structure_is_from": "the Materials Project"}, {"formula": "SiSe2", "space_group": "P2_1/c", "share_of_atoms": 0.134, "formation_energy_eV_per_atom": -0.526, "structure_is_by_analogy": true}, {"formula": "Cu4Si", "space_group": "P2_13", "share_of_atoms": 0.045, "formation_energy_eV_per_atom": -0.081, "structure_is_from": "our own calculations"}], "energy_above_that_mixture_meV_per_atom": 2}, "notes_on_the_results": {"notes": ["Through its 4 Se, Cu shares corners with 4 Cu (Cu–Se–Cu 112°), 4 Mn and 4 Si. Through its 4 Se, Mn shares corners with 8 Cu and 4 Si. Through its 4 Se, Si shares corners with 8 Cu and 4 Mn.", "The formation energy is relative to fcc Cu, antiferromagnetic δ-Mn (lower in r²SCAN than its usual form), diamond Si and trigonal Se.", "The MnSe in the mixture lies 40 meV per atom below its usual form, which is in space group Fm-3m (COD 1541251).", "The SiSe₂ in the mixture lies 9 meV per atom below a measured form, which is in space group Ibam (COD 2107125).", "Another structure of this formula, one from the Materials Project in space group Pmn2_1, lies 1 meV per atom above the crystal, which counts as a tie, and has nearly the same volume.", "Without a U, the gap in r²SCAN of a compound with moments on an open d shell can be several times too narrow."]}, "run_times": {"relaxation_and_ground_state": ["The learned potential PET-OMat, first guess at the structure, which DFT may not use (8 atoms): 9 s on 4 vCPUs (AMD EPYC).", "r²SCAN single point, 7 runs (spin-polarised): from 11 s (8 atoms, 75 k-points, light settings) to 36 s (16 atoms, 64 k-points, light settings) on 4 vCPUs (AMD EPYC), summing to 2.7 min.", "r²SCAN single point, 2 runs (16 atoms, spin-polarised): 15 s (64 k-points, light settings) and 24 s (128 k-points) on 16 vCPUs (AMD EPYC).", "r²SCAN relaxation (8 atoms, 5×5×5 k-mesh, spin-polarised, 5 steps): 25 s on 4 vCPUs (AMD EPYC).", "r²SCAN single point with band energies, 2 runs (16 atoms, 128 k-points, spin-polarised): 25 s (bands at 5 k-points) and 43 s (bands at 67 k-points) on 16 vCPUs (AMD EPYC).", "Together these used 42 vCPU-minutes."]}}